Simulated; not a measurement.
{"formula": "Cs3FeS3", "space_group": "Cmce", "property": "Bader charges", "method": {"name": "r²SCAN+rVV10, with Bader's analysis of the density", "program": "our DFT code", "known_error": "In our tests on over 100 crystals, our DFT code's and VASP's mean charges of an element differed by 0.01 e in the median, and by about 0.3 e at most, in perchlorates, where our DFT code's match a calculation with all the electrons."}, "notes": ["Sites are numbered by element in the order of the structure's list, and are given only where an element's atoms differ by 0.05 e or more.", "A Bader charge is not an oxidation state: in a salt it's usually smaller, and in an alloy it also counts how the atoms share the space.", "Our own script averages the atoms' charges, and gives any maximum of the density on a bond between two like atoms of a non-metal or metalloid to those atoms.", "The remaining notes are on the crystal's structure and ground state.", "Without a U, the gap in r²SCAN+rVV10 of a compound with moments on an open d shell can be several times too narrow.", "r²SCAN+rVV10 can choose the wrong magnetic order, or give one to a crystal that really has none."], "structure": {"cell": {"a": 19.239, "b": 7.23, "c": 13.375}, "sites": [["Cs", "8f", 0, 0.1191, 0.1907], ["Cs", "16g", 0.1775, 0.1429, 0.8756], ["Fe", "8d", 0.4239, 0, 0], ["S", "8f", 0, 0.2177, 0.4422], ["S", "16g", 0.1422, 0.1249, 0.6216]], "relaxed_in": "r²SCAN+rVV10", "starting_structure": "a calculated one from the Materials Project"}, "values": {"mean_charges_e": {"Cs": 0.79, "Fe": 1.17, "S": -1.18}, "charges_of_unlike_sites_e": {"S1": -1.09, "S2": -1.22}, "mean_basin_volumes_Å3": {"Cs": 37.9, "Fe": 11.5, "S": 35.5}}, "ground_state": {"method": "r²SCAN+rVV10", "program": "our DFT code", "energy_above_hull_meV_per_atom": 0, "magnetic_order": "antiferromagnetic"}, "run_times": {"this_property": ["Our DFT code, r²SCAN+rVV10 single point with Bader charges (56 atoms, 30 k-points, spin-polarised): 2.9 min on 16 vCPUs (AMD EPYC)."]}}